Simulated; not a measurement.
{"formula": "Sc3NiPd", "space_group": "P2_1/m", "property": "optical response and colour of a metal", "method": {"name": "r²SCAN", "program": "dft", "known_error": "In our tests on 21 metals, its reflectance near 633 nm missed the measured one by 4 percentage points in the median, but by 19 to 28 in copper, TiN and AuAl₂, and in an earlier test by 38 in VN."}, "notes": ["The spectrum is that of independent particles, without local fields or spin–orbit coupling. The free electrons' damping isn't calculated, but taken as 0.1 eV. The transitions between bands are smeared by 0.1 eV, and their lifetimes, which would smooth peaks and dips, are left out.", "A reflectance is a flat surface's at normal incidence, and the colour is that of its mirror reflection in daylight. They and ε are means over polarisations. The film is free-standing and has that mean ε, and the sunlight is AM1.5G. The sphere is far smaller than the wavelength, and a value for a range is a mean over photon energy. The dip is the lowest clear local minimum from 390 to 750 nm, and its place is only rough.", "The lowest plasmon is taken as the first energy at which ε₁ rises through zero with an ε₂ under 2, or under 5 if that zero is sharp. The strongest peak of energy loss can lie far higher. Over 8 eV ε₁ often grazes zero, so the plasmon can be many eV wide, and another zero could have counted. Its energy hasn't been tested against measurement."], "values": {"unscreened_plasma_energy_of_free_electrons_eV": 2.38, "least_unscreened_plasma_energy_over_polarisations_eV": 1.92, "polarisation_of_plasmon_and_onset": "in the direction in which the crystal conducts best", "lowest_plasmon_eV": 12.21, "interband_onset_eV": null, "reflectance_percent": {"450 nm": 39, "550 nm": 48, "633 nm": 52, "650 nm": 53}, "permittivity_at_633_nm": {"ε1": -1.8, "ε2": 16}, "dip_in_reflectance": {"wavelength_nm": 450, "reflectance_percent": 39}, "interband_ε2": {"0.5 eV": 70, "0.75 eV": 38, "1 eV": 30, "1.25 eV": 25, "1.5 eV": 20, "2 eV": 15, "3 eV": 12, "5 eV": 8.2}, "plasmonic_quality_−ε1/ε2_at_633_nm": 0.12, "colour_CIELAB": {"L*": 75, "a*": 2, "b*": 9, "C*": 9}, "sunlight_absorbed_by_an_opaque_piece_percent": 46, "daylight_through_a_10_nm_film_percent": 33, "width_of_hyperbolic_range_eV": 0.0, "absorption_of_a_small_sphere_in_water_um2_per_um3": {"400 to 700 nm": 19, "700 to 1350 nm": 6.4}, "mean_interband_ε2_from_800_to_2500_nm": 33}, "structure": {"cell": {"a": 6.593, "b": 4.264, "c": 7.098, "beta": 107.67}, "sites": [["Sc", "2e", 0.0601, 0.25, 0.2254], ["Sc", "2e", 0.3209, 0.25, 0.9172], ["Sc", "2e", 0.657, 0.25, 0.4224], ["Ni", "2e", 0.0623, 0.25, 0.5848], ["Pd", "2e", 0.6976, 0.25, 0.8353]], "relaxed_in": "r²SCAN", "starting_structure": "a calculated one from the Alexandria database"}, "ground_state": {"method": "r²SCAN", "program": "dft", "energy_above_hull_meV_per_atom": 38, "magnetic_order": "none"}, "notes_on_the_results": {"notes": ["The free electrons' plasma energy is 2.38 eV (2.7 along b, 2.5 at 32° from a and 1.9 at 50° from c). The plasmon is given for light polarised in the direction in which the crystal conducts best. That polarisation's ε₁ first rises through zero at 2.28 eV, but with an ε₂ of 10 that is too damped to count as a plasmon. The lowest zero that is sharp, or has little loss, is the plasmon at 12.21 eV.", "For light polarised in the direction in which the crystal conducts best, the ε₂ of the transitions between bands is already over 1 at 0.3 eV, the lowest energy that is looked at, so no onset is given. A clear window, in which it stays under 1 just above the plasmon, is looked for only where the plasmon lies under 5 eV.", "At 633 nm, by axis, ε is −3.7 + 19i at 18° from c, −2.1 + 12i along b and 0.20 + 17i at 36° from a. Depending on the polarisation, the reflectance runs from 49 to 57%, a contrast of 8 points.", "The absorption of a small sphere of it in water has no strong, clear peak between 0.5 and 5 eV, but rises to 63 μm² per μm³ by 5 eV. The sphere's plasmon needs ε₁ near −3.5 and a small ε₂.", "From 1.46 eV to 2.15 eV, ε₁ is negative for one polarisation and positive for another, and that is the widest of several such stretches. But to count as hyperbolic it has to be larger in size than ε₂ in both, and no such range is 0.05 eV wide. Within that stretch it comes nearest at 1.68 eV, where ε is −3.5 + 17i along b and 3.7 + 18i nearly perpendicular to the bc plane."]}, "run_times": {"this_property": ["r²SCAN single point with independent-particle optics (10 atoms, 320 k-points, 160-point k-mesh for the optics, 176 bands, k·p interpolation between the k-points): 39 s on 16 vCPUs (AMD EPYC)."]}}